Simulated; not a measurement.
{"formula": "SrCa2ZnSe4", "space_group": "Cmcm", "property": "band gap", "method": {"name": "HSE06, without phonons or spin–orbit coupling, but for the values that name the coupling", "program": "dft", "known_error": "In our tests on 150 semiconductors to which it gave 1 to 4 eV, HSE06 missed the measured gap by 0.3 eV on average, and was up to about 1 eV too narrow in ionic ones."}, "notes": ["In our tests on 16 gaps under 4 eV, HSE06 with the coupling was 0.2 eV narrower than measured on average, and it can be 1 eV narrower in an ionic crystal.", "Coordinates of k are in the reciprocal axes of the conventional cell."], "values": {"band_gap_eV": 2.71, "gap_type": "indirect", "valence_top_at": "Γ", "conduction_bottom_at": "zone-boundary point k = (0, 1, 0)", "least_direct_gap_eV": 2.89, "least_direct_gap_at": "Γ", "band_gap_with_spin_orbit_eV": 2.65}, "structure": {"cell": {"a": 4.128, "b": 13.874, "c": 14.477}, "sites": [["Sr", "4c", 0, 0.1176, 0.25], ["Ca", "8f", 0, 0.3697, 0.0544], ["Zn", "4c", 0, 0.8434, 0.25], ["Se", "4a", 0, 0, 0], ["Se", "4c", 0, 0.445, 0.25], ["Se", "8f", 0, 0.2695, 0.6224]], "relaxed_in": "r²SCAN+rVV10", "starting_structure": "a calculated one from the Alexandria database"}, "ground_state": {"method": "r²SCAN+rVV10", "program": "dft", "energy_above_hull_meV_per_atom": 68, "band_gap_eV": 2.24, "magnetic_order": "none"}, "notes_on_the_results": {"notes": ["The gap with spin–orbit coupling is HSE06's, less the 0.06 eV that the coupling takes from the gap in r²SCAN on this structure."]}, "run_times": {"this_property": ["HSE06 single point with band energies (16 atoms, 24 k-points, bands at 3 k-points): 25 s on 16 vCPUs (AMD EPYC).", "r²SCAN single point, 2 runs (16 atoms): 15 s (24 k-points) and 26 s (96 k-points) on 4 vCPUs (AMD EPYC).", "r²SCAN single point with band energies (16 atoms, 24 k-points, bands at 60 k-points): 13 s on 16 vCPUs (AMD EPYC).", "r²SCAN single point with band energies (16 atoms, 24 k-points, bands at 10 k-points): 20 s on 4 vCPUs (AMD EPYC).", "r²SCAN+SOC single point with band energies (16 atoms, 24 k-points, with a search for the band edges over many further k-points): 22 s on 16 vCPUs (AMD EPYC).", "Together these used 20 vCPU-minutes.", "Of these, the runs added for a study of the band edges with spin–orbit coupling (methods run: r²SCAN, r²SCAN+SOC) used 13 vCPU-minutes.", "A calculation may also rest on runs that weren't added for it."]}}